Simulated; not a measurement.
{"formula": "Ca2Cu4GeP3", "space_group": "P-4m2", "property": "plasma frequency and Fermi velocity", "method": {"name": "r²SCAN", "program": "The DFT code and BoltzTraP2 26.3.1", "known_error": "In our tests on 28 metals, its plasma frequencies missed the measured ones by 13% in the median and were mostly too high, most of all in the magnets Fe and FeSn, at 1.7 and 2.6 times the measured."}, "notes": ["BoltzTraP2 interpolated the bands from 2023 irreducible k-points. The sums over the Fermi surface are at 300 K, without spin–orbit coupling. The plasma frequency is Drude's, unscreened. All electrons are taken to have one mean free path λ, which isn't calculated. Correlations that make electrons heavier are left out."], "values": {"plasma_frequency_eV": 3.49, "rms_fermi_velocity_1e5_m_per_s": 4.88, "resistivity_times_mean_free_path_1e-16_ohm_m2": 21.3, "lowest_plasma_frequency_eV": 1.86, "highest_plasma_frequency_eV": 4.07, "resistivity_times_mean_free_path_along_best_axis_1e-16_ohm_m2": 16.2, "resistivity_times_mean_free_path_along_worst_axis_1e-16_ohm_m2": 58.8}, "structure": {"cell": {"a": 3.987, "c": 10.06}, "sites": [["Ca", "2g", 0, 0.5, 0.2389], ["Cu", "1a", 0, 0, 0], ["Cu", "1b", 0.5, 0.5, 0], ["Cu", "2g", 0, 0.5, 0.6399], ["Ge", "1c", 0.5, 0.5, 0.5], ["P", "1d", 0, 0, 0.5], ["P", "2g", 0, 0.5, 0.867]], "relaxed_in": "r²SCAN", "starting_structure": "a calculated one from the Alexandria database"}, "ground_state": {"method": "r²SCAN", "program": "dft", "energy_above_hull_meV_per_atom": 43, "magnetic_order": "none"}, "notes_on_the_results": {"notes": ["The plasma frequency is 4.07 eV in the ab plane and 1.86 along c, with a root mean square of 3.49. On their own k-mesh, these sums have 0.31 states per eV and atom at the Fermi level.", "The resistivity times λ is 16.2 × 10⁻¹⁶ Ω m² in the ab plane and 58.8 along c, with a harmonic mean of 21.3."]}, "run_times": {"this_property": ["r²SCAN single point with band energies (10 atoms, 294 k-points, bands at 56 k-points): 26 s on 4 vCPUs (AMD EPYC).", "r²SCAN single point with band energies, 9 runs (10 atoms, 294 k-points): from 13 s (bands at 140 k-points) to 34 s (bands at 1,011 k-points) on 16 vCPUs (AMD EPYC), summing to 3.6 min.", "BoltzTraP2, band interpolation and Boltzmann transport, 5 runs (10 atoms): from 3 s (6 bands, 56 irreducible k-points) to 31 s (6 bands, 2,023 irreducible k-points) on 4 vCPUs (AMD EPYC), summing to 47 s.", "Together these used 63 vCPU-minutes."]}}